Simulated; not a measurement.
{"formula": "Ca3Nd2UN6", "space_group": "C2/m", "property": "relaxed structure and formation energy", "method": {"name": "r²SCAN", "program": "Our DFT code, and our DFT code for spin–orbit coupling", "known_error": "On compounds of Pa to Cm in our tests, with or without rVV10, it missed over 50 measured formation enthalpies by 0.07 to 0.08 eV per atom and 147 volumes by 2.2% on average. Its competing phases and elements may have used any of our builds. Put on one zero, their energies agreed within 0.13 meV per atom in nine of ten, but about one magnetic run in fifty ended in another state."}, "notes": ["A learned potential took the relaxation's first steps, and DFT finished it. No distortion of lower symmetry was looked for, except any that an order of spins or orbitals brings, so the crystal may be unstable against one.", "The values with spin–orbit coupling rest on a further run, with no atom moved. All the others leave it out. With Pa to Cm we haven't tested the coupling's effect on the formation energy against measurement, and it can differ much between functionals and between programs.", "The hull is built from a list of measured and predicted phases of these elements, in the same method. Most of those were relaxed by a learned potential and then loosely by DFT, which in a few left the potential's cell as it was.", "A label such as Ca1 counts that element's sites, in the structure's order.", "Our list of phases has no other structure of this formula, so none was compared.", "Nd is calculated as trivalent, with its 4f electrons held in the core, so their moment and levels are left out. Its PAW file is pslibrary's, regenerated with an added f projector that was set by agreement with VASP.", "In our tests against measurement, r²SCAN bound U₂N₃ too strongly, by 0.12 to 0.15 eV per atom, though it had UN's formation energy right.", "Uranium has no stable isotope, so this crystal is radioactive.", "The gap in r²SCAN is typically 20 to 30% too narrow, by our tests.", "With spin–orbit coupling a gap in r²SCAN is usually too narrow, so it needn't be nearer the real one than the gap without."], "structure": {"cell": {"a": 6.171, "b": 10.699, "c": 6.085, "beta": 109.85}, "sites": [["Ca", "2a", 0, 0, 0], ["Ca", "4g", 0, 0.3379, 0], ["Nd", "4h", 0, 0.1672, 0.5], ["U", "2d", 0, 0.5, 0.5], ["N", "4i", 0.2754, 0, 0.7177], ["N", "8j", 0.2243, 0.3505, 0.7251]], "relaxed_in": "r²SCAN", "before_relaxation": {"source": "a calculated one from the Alexandria database", "space_group": "C2/m", "cell": {"a": 6.196, "b": 10.741, "c": 6.115, "beta": 109.85}, "sites": [["Ca", "2a", 0, 0, 0], ["Ca", "4g", 0, 0.3379, 0], ["Nd", "4h", 0, 0.1672, 0.5], ["U", "2d", 0, 0.5, 0.5], ["N", "4i", 0.2748, 0, 0.717], ["N", "8j", 0.224, 0.3503, 0.7239]]}}, "values": {"formation_energy_eV_per_atom": -1.53, "energy_above_hull_meV_per_atom": 8, "band_gap_eV": 1.54, "gap_is_direct": false, "least_direct_gap_eV": 1.58, "density_g_per_cm3": 6.42, "volume_Å3_per_atom": 15.74, "magnetic_order_without_4f_moments": "none", "formation_energy_with_spin_orbit_eV_per_atom": -1.55, "band_gap_with_spin_orbit_eV": 1.42, "least_direct_gap_with_spin_orbit_eV": 1.54, "dimensions_of_bonding": 3, "is_polar": false, "nearest_neighbours_Å": {"U–N": 2.22, "Ca–N": 2.5, "Nd–N": 2.51}, "neighbours": {"Ca1": "6 N (4 at 2.51 and 2 at 2.80 Å) [CaN₆ octahedron, uneven bonds, angles 79 to 101°]", "Ca2": "6 N (2 at 2.50, 2 at 2.51 and 2 at 2.80 Å) [CaN₆ octahedron, uneven bonds, angles 79 to 97°]", "Nd": "6 N (2 at 2.51, 2 at 2.52 and 2 at 2.53 Å), 6 Ca (2 at 3.52, 2 at 3.53 and 2 at 3.55 Å), 3 Nd (2 at 3.56 and 1 at 3.58 Å) and 3 U (1 at 3.56 and 2 at 3.57 Å) [NdN₆ octahedron, angles 77 to 97°]", "U": "6 N (2 at 2.22 and 4 at 2.25 Å), 6 Ca (4 at 3.50 and 2 at 3.52 Å) and 6 Nd (2 at 3.56 and 4 at 3.57 Å) [UN₆ octahedron]", "N1": "1 U at 2.22 Å, 3 Ca (2 at 2.50 and 1 at 2.80 Å) and 2 Nd at 2.51 Å", "N2": "1 U at 2.25 Å, 3 Ca (2 at 2.51 and 1 at 2.80 Å) and 2 Nd at 2.52 and 2.53 Å"}, "shortest_distances_of_other_pairs_Å": {"Ca–Ca": 3.47}, "lowest_mixture_of_other_formulas": [{"formula": "Ca3UN4", "space_group": "P2/c", "share_of_atoms": 0.667, "formation_energy_eV_per_atom": -1.511, "structure_is_by_analogy": true}, {"formula": "NdN", "space_group": "Fm-3m", "share_of_atoms": 0.333, "formation_energy_eV_per_atom": -1.59, "structure_is_from": "the Materials Project"}], "energy_above_that_mixture_meV_per_atom": 8}, "notes_on_the_results": {"notes": ["Through its 6 N, each Ca shares edges with 6 Ca, 4 Nd and 2 U, and corners with 4 Nd and 2 U. Through its 6 N, Nd shares edges with 6 Ca, 3 Nd and 3 U, and corners with 6 Ca. Through its 6 N, U shares edges with 6 Ca and 6 Nd, and corners with 6 Ca.", "The formation energy is relative to fcc Ca, double hcp Nd, α-U and N₂ molecules.", "The relaxed crystal is itself among the listed phases, one from Alexandria.", "Formation energies here have false steps from one lanthanide to the next. The energy above the hull mostly cancels these steps. These calculations overstate the lanthanides' contraction. In our r²SCAN tests against measured cells, insulators' volumes were typically 2% too large with Pr or Nd and 1 to 2% too small with Dy to Tm, against 0.5% too large with Y, La or Lu.", "No moments survive from a start with parallel spins.", "The band gap is indirect, from a point near k = (0.31, 0.02, −0.42) to a point near k = (0.66, 0, −0.37). The least direct gap lies at the zone-boundary point k = (0, 1, 0.5). Here k is in the reciprocal axes of the conventional cell.", "The earlier builds can't add it with PAW files that hold 4f electrons in the core. The two runs' gaps are 1.44 eV with the coupling and 1.56 eV without it, and the gap that is given adds that change to the ground state's own."]}, "run_times": {"relaxation_and_ground_state": ["The learned potential PET-OMat, first guess at the structure, which DFT may not use (12 atoms): 9 s on 4 vCPUs (AMD EPYC).", "Our DFT code, r²SCAN single point, 2 runs (12 atoms): 19 s (6×6×6 k-mesh) and 26 s (60 k-points, spin-polarised) on 4 vCPUs (Intel Xeon).", "Our DFT code, r²SCAN relaxation (12 atoms, 60 k-points, 7 steps): 1.9 min on 4 vCPUs (Intel Xeon).", "Our DFT code, r²SCAN single point with band energies (12 atoms, 60 k-points, bands at 96 k-points): 8 s on 16 vCPUs (Intel Xeon).", "Our DFT code, r²SCAN single point with band energies, 2 runs (12 atoms, 60 k-points): 15 s (bands at 39 k-points) and 24 s (bands at 15 k-points) on 4 vCPUs.", "Our DFT code, r²SCAN single point with band energies (12 atoms, 36 k-points, bands at 11 k-points): 30 s on 4 vCPUs (Intel Xeon).", "Our DFT code, r²SCAN+SOC single point with band energies (12 atoms, 36 k-points, bands at 11 k-points, with a search for the band edges over many further k-points): 2.6 min on 4 vCPUs (Intel Xeon).", "Together these used 28 vCPU-minutes."]}}